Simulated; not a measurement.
{"material": "monolayer WSSe (Se side down) on Ta(100)", "family": "contacts to monolayer semiconductors", "design": {"channel": "Se-down-WSSe", "contact": "Ta", "face": "(100)"}, "system": "monolayer WSSe (Se side down) on Ta(100)", "channel": "WSSe (Se side down)", "contact": "Ta", "contact_structure": "bcc", "contact_face": "(100)", "method": "One unstrained sheet on a slab of the contact, relaxed in r²SCAN+rVV10 by our DFT code, with 0.1 eV of Gaussian smearing, from a structure that the learned potential PET-MAD had chosen and relaxed. The free sheet's HSE06 band edges, with spin–orbit shifts from r²SCAN in VASP, are placed by the electrostatic potential at the sheet's innermost atoms. The values are the cells' weighted mean.", "check_against_measurements": {"summary": "Against published spectra of 18 monolayers on clean conductors (such as those of Bruix et al.), hole barriers were 0.20 eV off (root mean square, and 0.64 at worst), and the change from one channel to another 0.13 eV off, while three monolayer transistors' electron barriers (Xing et al. and Liu et al.) were 0.16 to 0.63 eV under the calculated ones. The change from one contact to another is much less sure: in those spectra it was 0.23 eV off, no better than predicting no change (0.20), and in devices, mostly of thicker flakes that were calculated as one sheet, it was 0.34 eV off against 0.42, a gain that rests on one laboratory's series, with only 5 of 14 large calculated changes measured at half their size or more. One more measured contact gave no result, as its relaxation didn't settle. A later comparison, with one spectrum each of MoSSe, WSSe, PtTe₂, phosphorene, arsenene and PbI₂ (such as that of Sakano et al.), was worse: their hole barriers were 0.38 eV off (0.73 for phosphorene), and a change of channel 0.41 eV, against 0.73 for predicting none. Beyond those, only the dichalcogenides of Mo and W, PtSe₂, InSe and GaSe were compared. The other properties, the metallic compounds and most of the other contacts weren't.", "properties": {"electron barrier": {"bar": "missed, with an error of 0.23 eV in a change of contact in spectra, against 0.20 for predicting no change, though it met the bar in devices and, over all the spectra, for a change of channel", "least_change_taken_as_resolved": "0.45 eV"}, "hole barrier": {"bar": "missed, with an error of 0.23 eV in a change of contact in spectra, against 0.20 for predicting no change, though it met the bar in devices and, over all the spectra, for a change of channel", "least_change_taken_as_resolved": "0.45 eV"}}, "failed": {"a barrier's change between two contacts, against spectra": "an error in a change of 0.23 eV, against a bar of 0.40 and 0.20 for predicting no change, though it beat that against devices"}}, "limits": "This is an ideal, clean and static contact to an undoped sheet, unlike a metal that is evaporated straight onto one. The free sheet's edges are moved rigidly, which leaves out the contact's screening of the gap and the mixing of their states. Barriers read from transistors can be far lower. Only pure Fe, Co and Ni have spin, and no charge density wave is looked for, though a contact's free top layer can relax into one. The sheet can shift one thin slab's work function by up to about 0.3 eV.", "notes": ["its edges are moved with the potential at its middle, so once carriers enter a band that lies on one side, the barriers can be off by about 0.3 eV"], "caution": "Some of these results are doubtful; see the notes after them.", "definitions": "The electron barrier is the sheet's conduction edge less the Fermi level, and the hole barrier the Fermi level less its valence edge. The spacing is between the two facing planes of atoms. The work of separation parts the two without letting either relax.", "free_sheet": {"structure": "Janus 2H", "lattice_A": [3.233, 3.233], "ionisation_energy_eV": 5.216, "electron_affinity_eV": 3.286}, "values": {"electron_barrier_eV": 0.687, "hole_barrier_eV": 1.243, "work_function_of_slab_underside_eV": 3.919, "vacuum_level_change_on_adding_sheet_eV": 0.744, "rigid_work_of_separation_J_per_m2": 1.388, "spacing_between_outer_planes_A": 2.365}, "cells": [{"contact_thickness": "5 planes", "contact_strains": [0.0194, -0.0191], "area_A2": 54.31, "weight": 0.5, "values": {"electron_barrier_eV": 0.697, "hole_barrier_eV": 1.233, "work_function_of_slab_underside_eV": 3.903, "vacuum_level_change_on_adding_sheet_eV": 0.768, "rigid_work_of_separation_J_per_m2": 1.387, "spacing_between_outer_planes_A": 2.364}, "largest_force_eV_per_A": 0.033, "structure_from_learned_potential": {"cell_A": [[3.233, 0.0, 0.0], [0.0, 16.799, 0.0], [0.0, 0.0, 26.043]], "symbols": ["W", "S", "Se", "W", "S", "Se", "W", "S", "Se", "W", "S", "Se", "W", "S", "Se", "W", "S", "Se", "Ta", "Ta", "Ta", "Ta", "Ta", "Ta", "Ta", "Ta", "Ta", "Ta", "Ta", "Ta", "Ta", "Ta", "Ta", "Ta", "Ta", "Ta", "Ta", "Ta", "Ta", "Ta", "Ta", "Ta", "Ta"], "positions_A": [[3.24, 16.632, 17.45], [3.242, 18.422, 19.033], [3.241, 18.531, 15.718], [4.858, 19.349, 17.511], [4.859, 21.222, 19.043], [4.857, 21.199, 15.795], [3.242, 22.152, 17.521], [3.241, 24.057, 19.011], [3.241, 23.994, 15.81], [4.858, 24.976, 17.464], [4.857, 26.883, 18.938], [4.856, 26.783, 15.658], [3.24, 27.788, 17.403], [3.24, 29.654, 18.95], [3.241, 29.684, 15.752], [4.858, 30.615, 17.436], [4.856, 32.47, 18.958], [4.856, 32.49, 15.661], [0.002, 13.482, 13.195], [0.003, 10.076, 13.391], [0.002, 6.714, 13.214], [0.001, 3.42, 13.415], [0.005, -0.094, 13.593], [1.617, 11.758, 11.842], [1.617, 8.414, 11.834], [1.616, 5.009, 11.788], [1.618, 1.668, 11.944], [1.617, 15.169, 11.801], [3.233, 10.08, 10.122], [3.233, 6.72, 10.122], [3.233, 3.36, 10.122], [3.233, 0.0, 10.122], [3.233, 13.439, 10.122], [1.616, 8.4, 8.44], [1.616, 5.04, 8.44], [1.616, 1.68, 8.44], [1.616, 15.119, 8.44], [1.616, 11.759, 8.44], [3.233, 6.72, 7.0], [3.233, 3.36, 7.0], [3.233, 0.0, 7.0], [3.233, 13.439, 7.0], [3.233, 10.08, 7.0]]}, "structure_after_dft": {"cell_A": [[3.233, 0.0, 0.0], [0.0, 16.799, 0.0], [0.0, 0.0, 26.043]], "symbols": ["W", "S", "Se", "W", "S", "Se", "W", "S", "Se", "W", "S", "Se", "W", "S", "Se", "W", "S", "Se", "Ta", "Ta", "Ta", "Ta", "Ta", "Ta", "Ta", "Ta", "Ta", "Ta", "Ta", "Ta", "Ta", "Ta", "Ta", "Ta", "Ta", "Ta", "Ta", "Ta", "Ta", "Ta", "Ta", "Ta", "Ta"], "positions_A": [[3.24, 16.619, 17.463], [3.242, 18.434, 19.012], [3.241, 18.516, 15.69], [4.859, 19.362, 17.49], [4.862, 21.231, 19.022], [4.863, 21.189, 15.719], [3.245, 22.132, 17.488], [3.242, 24.031, 18.996], [3.242, 24.011, 15.787], [4.858, 24.984, 17.478], [4.857, 26.881, 18.953], [4.856, 26.779, 15.638], [3.24, 27.782, 17.419], [3.24, 29.654, 18.953], [3.24, 29.687, 15.752], [4.857, 30.632, 17.448], [4.857, 32.477, 18.976], [4.856, 32.491, 15.649], [0.001, 13.428, 13.186], [0.002, 10.089, 13.396], [-0.001, 6.744, 13.2], [-0.008, 3.414, 13.342], [0.001, -0.125, 13.585], [1.617, 11.746, 11.801], [1.617, 8.428, 11.809], [1.614, 5.032, 11.787], [1.616, 1.66, 11.901], [1.617, 15.146, 11.827], [3.233, 10.08, 10.146], [3.233, 6.72, 10.146], [3.233, 3.36, 10.146], [3.233, 0.0, 10.146], [3.233, 13.439, 10.146], [1.616, 8.4, 8.477], [1.616, 5.04, 8.477], [1.616, 1.68, 8.477], [1.616, 15.119, 8.477], [1.616, 11.759, 8.477], [3.233, 6.72, 7.048], [3.233, 3.36, 7.048], [3.233, 0.0, 7.048], [3.233, 13.439, 7.048], [3.233, 10.08, 7.048]]}}, {"contact_thickness": "6 planes", "contact_strains": [0.0194, -0.0191], "area_A2": 54.31, "weight": 0.5, "values": {"electron_barrier_eV": 0.676, "hole_barrier_eV": 1.254, "work_function_of_slab_underside_eV": 3.935, "vacuum_level_change_on_adding_sheet_eV": 0.719, "rigid_work_of_separation_J_per_m2": 1.388, "spacing_between_outer_planes_A": 2.365}, "largest_force_eV_per_A": 0.026, "structure_from_learned_potential": {"cell_A": [[3.233, 0.0, 0.0], [0.0, 16.799, 0.0], [0.0, 0.0, 27.706]], "symbols": ["W", "S", "Se", "W", "S", "Se", "W", "S", "Se", "W", "S", "Se", "W", "S", "Se", "W", "S", "Se", "Ta", "Ta", "Ta", "Ta", "Ta", "Ta", "Ta", "Ta", "Ta", "Ta", "Ta", "Ta", "Ta", "Ta", "Ta", "Ta", "Ta", "Ta", "Ta", "Ta", "Ta", "Ta", "Ta", "Ta", "Ta", "Ta", "Ta", "Ta", "Ta", "Ta"], "positions_A": [[3.237, 16.604, 19.12], [3.239, 18.397, 20.699], [3.238, 18.502, 17.386], [4.855, 19.323, 19.177], [4.856, 21.195, 20.706], [4.854, 21.17, 17.452], [3.239, 22.123, 19.186], [3.238, 24.026, 20.681], [3.238, 23.974, 17.485], [4.855, 24.953, 19.138], [4.854, 26.857, 20.615], [4.854, 26.76, 17.333], [3.238, 27.762, 19.08], [3.237, 29.629, 20.626], [3.238, 29.657, 17.429], [4.854, 30.591, 19.112], [4.853, 32.447, 20.63], [4.852, 32.462, 17.329], [-0.0, 13.487, 14.88], [0.001, 10.072, 15.066], [-0.0, 6.712, 14.892], [-0.0, 3.43, 15.099], [0.003, -0.109, 15.265], [1.616, 11.763, 13.512], [1.616, 8.412, 13.499], [1.616, 5.011, 13.448], [1.617, 1.668, 13.609], [1.616, 15.165, 13.456], [3.233, 10.08, 11.836], [3.233, 6.72, 11.836], [3.233, 3.36, 11.836], [3.233, 0.0, 11.836], [3.233, 13.439, 11.836], [1.616, 8.4, 10.108], [1.616, 5.04, 10.108], [1.616, 1.68, 10.108], [1.616, 15.119, 10.108], [1.616, 11.759, 10.108], [3.233, 6.72, 8.445], [3.233, 3.36, 8.445], [3.233, 0.0, 8.445], [3.233, 13.439, 8.445], [3.233, 10.08, 8.445], [1.616, 5.04, 7.0], [1.616, 1.68, 7.0], [1.616, 15.119, 7.0], [1.616, 11.759, 7.0], [1.616, 8.4, 7.0]]}, "structure_after_dft": {"cell_A": [[3.233, 0.0, 0.0], [0.0, 16.799, 0.0], [0.0, 0.0, 27.706]], "symbols": ["W", "S", "Se", "W", "S", "Se", "W", "S", "Se", "W", "S", "Se", "W", "S", "Se", "W", "S", "Se", "Ta", "Ta", "Ta", "Ta", "Ta", "Ta", "Ta", "Ta", "Ta", "Ta", "Ta", "Ta", "Ta", "Ta", "Ta", "Ta", "Ta", "Ta", "Ta", "Ta", "Ta", "Ta", "Ta", "Ta", "Ta", "Ta", "Ta", "Ta", "Ta", "Ta"], "positions_A": [[3.24, 16.593, 19.142], [3.24, 18.409, 20.684], [3.24, 18.488, 17.347], [4.857, 19.325, 19.154], [4.859, 21.198, 20.685], [4.86, 21.155, 17.388], [3.243, 22.106, 19.156], [3.241, 23.996, 20.671], [3.241, 23.991, 17.461], [4.857, 24.951, 19.155], [4.856, 26.85, 20.628], [4.856, 26.759, 17.319], [3.24, 27.757, 19.094], [3.24, 29.626, 20.63], [3.24, 29.664, 17.43], [4.856, 30.608, 19.124], [4.856, 32.45, 20.655], [4.856, 32.472, 17.325], [0.0, 13.443, 14.873], [0.002, 10.088, 15.061], [-0.001, 6.729, 14.878], [-0.004, 3.438, 15.017], [0.002, -0.141, 15.236], [1.617, 11.743, 13.46], [1.617, 8.425, 13.47], [1.615, 5.036, 13.435], [1.616, 1.665, 13.554], [1.617, 15.143, 13.472], [3.233, 10.08, 11.848], [3.233, 6.72, 11.848], [3.233, 3.36, 11.848], [3.233, 0.0, 11.848], [3.233, 13.439, 11.848], [1.616, 8.4, 10.128], [1.616, 5.04, 10.128], [1.616, 1.68, 10.128], [1.616, 15.119, 10.128], [1.616, 11.759, 10.128], [3.233, 6.72, 8.494], [3.233, 3.36, 8.494], [3.233, 0.0, 8.494], [3.233, 13.439, 8.494], [3.233, 10.08, 8.494], [1.616, 5.04, 7.045], [1.616, 1.68, 7.045], [1.616, 15.119, 7.045], [1.616, 11.759, 7.045], [1.616, 8.4, 7.045]]}}], "notes_on_the_results": {"notes": ["the sheet is polar, so its ionisation energy and affinity are those of the side that faces the contact; on the free sheet's far side the vacuum level differs from that side's by +0.71 eV, in r²SCAN", "the sheet is chemically bound, by over 1 J/m², so mixed states may lie in its gap, and the barriers only say where the free sheet's edges would lie"]}, "run_times": ["starting structure from the learned potential PET-MAD, 2 runs (43 to 48 atoms): 40 to 61 s each on 16 vCPUs (AMD EPYC).", "r²SCAN+rVV10 relaxation in our DFT code, 2 runs (43 to 48 atoms): 284 to 345 s each on 16 vCPUs (AMD EPYC, Intel Xeon).", "r²SCAN+rVV10 single point in our DFT code, 2 runs (43 to 48 atoms): 77 to 116 s each on 16 vCPUs (AMD EPYC, Intel Xeon).", "r²SCAN+rVV10 single points on the whole and its two parts in our DFT code, 2 runs (43 to 48 atoms): 168 to 321 s each on 16 vCPUs (AMD EPYC, Intel Xeon)."]}